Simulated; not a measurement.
{"formula": "Ba4MgSi2N6", "space_group": "Fddd", "property": "surface energy and band edges", "of": {"face": "(0 1 0)", "termination": "N, with Ba4MgSi2N4 at 1.31 Å beneath it as cut"}, "method": {"name": "r²SCAN on a slab, with HSE06 for the band edges that are marked so", "program": "dft", "known_error": "In our tests on ten faces, ionisation energies were on average 0.4 eV off in HSE06 and 0.8 in r²SCAN, and up to 1.1 and 1.7 too low (MgO), and seven faces' affinities 0.3 and 0.4 eV off on average, and up to 0.9 and 1.2; the surface energy is untested."}, "notes": ["The band edges are the crystal's own, and leave out the face's states in the gap.", "The cut breaks 19.9 Ba–N (2.88 to 3.23 Å) bonds per nm², for the two new faces together.", "The slab is bare and stoichiometric. A learned potential (PET-OMat) chose its cut and starting positions, from which r²SCAN relaxed it, with its middle held. A reconstruction may have been missed.", "The remaining notes are on the crystal's structure and ground state.", "The gap in r²SCAN is typically 20 to 30% too narrow, by our tests."], "values": {"surface_energy_J_per_m2": 0.83, "ionisation_energy_eV": 2.78, "electron_affinity_eV": 0.84, "ionisation_energy_hse06_eV": 3.13, "electron_affinity_hse06_eV": 0.58, "gap_at_face_eV": 0.65, "empty_surface_states_below_conduction_bottom_eV": 1.29, "tensile_surface_stress_averaged_over_directions_N_per_m": 0.1, "outer_atoms_move_out_from_slab_middle_A": {"N": -0.28}}, "structure": {"origin_choice": 2, "cell": {"a": 7.89, "b": 11.363, "c": 20.414}, "sites": [["Ba", "16g", 0.125, 0.125, 0.2938], ["Ba", "16g", 0.125, 0.125, 0.4749], ["Mg", "8a", 0.125, 0.125, 0.125], ["Si", "16e", 0.4671, 0.125, 0.125], ["N", "16f", 0.125, 0.5099, 0.125], ["N", "32h", 0.0855, 0.3705, 0.4431]], "relaxed_in": "r²SCAN", "starting_structure": "a calculated one from the Materials Project", "slab": {"atoms": 78, "thickness_A": 17.0, "surface_cell": {"a": 7.89, "b": 10.94, "gamma": 111.1}}}, "ground_state": {"method": "r²SCAN", "program": "dft", "energy_above_hull_meV_per_atom": 0, "magnetic_order": "none"}, "run_times": {"this_property": ["The learned potential PET-OMat, first guess at the structure, which DFT may not use (26 atoms): 8 s on 4 vCPUs (AMD EPYC).", "The learned potential PET-OMat, screening and relaxations of candidate slabs, 3 runs (at most 128 atoms): from 2.3 min (1 face) to 12 min (14 faces) on 16 vCPUs (AMD EPYC), summing to 18 min.", "r²SCAN relaxation in a fixed cell, 6 runs (cell with vacuum): from 40 s (52 atoms, 6 k-points, 7 steps) to 7.2 min (104 atoms, 6 k-points, 29 steps) on 16 vCPUs (AMD EPYC), summing to 17 min.", "r²SCAN single point, 10 runs: from 23 s (78 atoms, 4 k-points, cell with vacuum) to 7.3 min (156 atoms, 15 k-points, cell with vacuum) on 16 vCPUs (AMD EPYC), summing to 16 min.", "r²SCAN single point, 2 runs (26 atoms): 21 s (30 k-points) and 50 s (72 k-points) on 4 vCPUs (AMD EPYC).", "r²SCAN single point with band energies, 3 runs (cell with vacuum): from 2.2 min (130 atoms, 6 k-points, bands at 14 k-points) to 9.8 min (156 atoms, 15 k-points, bands at 17 k-points) on 16 vCPUs, summing to 16 min.", "r²SCAN single point with band energies, 2 runs (26 atoms, bands at 1 k-point): 12 s (3×3×3 k-mesh) and 18 s (24 k-points) on 4 vCPUs (AMD EPYC).", "HSE06 single point with band energies (26 atoms, 24 k-points, bands at 3 k-points): 41 s on 16 vCPUs (AMD EPYC).", "HSE06 single point, 2 runs (cell with vacuum): 35 min (78 atoms, 4 k-points) and 1.9 h (104 atoms, 6 k-points) on 32 vCPUs (AMD EPYC).", "HSE06 single point (52 atoms, 6 k-points, cell with vacuum): 26 min on 16 vCPUs (AMD EPYC).", "Together these used 105 vCPU-hours.", "These runs were for 3 cuts of its faces together."]}}